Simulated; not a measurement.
{"formula": "La2MnIr2", "space_group": "Immm", "property": "electric field gradients and quadrupole couplings", "method": {"name": "r²SCAN", "program": "dft", "known_error": "These runs use the DFT code's usual PAW data, as the ground state did."}, "notes": ["The gradients are for atoms at rest. Vzz is the tensor's principal value of largest size. A coupling is the size of eQVzz/h, for the isotope's tabulated quadrupole moment Q (Stone, IAEA, INDC(NDS)-0833, 2021).", "Spin–orbit coupling is left out, which can move the gradients at and beside Ir. In our tests it moved some heavy elements' by next to nothing, and Bi's in Bi₂Se₃ by over half.", "The gradients are those of the magnetic state, whose order, uneven filling of the orbitals or slight distortion can give a site a gradient or an asymmetry that the structure's symmetry forbids. Where it makes a site's atoms differ, the largest is given. An NQR line leaves out the hyperfine field of that order, which would split it.", "The remaining notes are on the crystal's structure and ground state.", "r²SCAN can give a metal moments that are too large, or that the real one lacks, and can choose the wrong order."], "caution": "Some of these results are doubtful; see the notes after them.", "structure": {"cell": {"a": 4.283, "b": 5.894, "c": 8.815}, "sites": [["La", "4i", 0, 0, 0.3037], ["Mn", "2b", 0, 0.5, 0.5], ["Ir", "4g", 0, 0.2505, 0]], "relaxed_in": "r²SCAN", "starting_structure": "a calculated one from the Alexandria database"}, "values": {"sites": {"La": {"Vzz_1e21_V_per_m2": 8.6, "asymmetry": 0.21, "isotope": "139La", "quadrupole_coupling_size_MHz": 42.8, "highest_NQR_line_MHz": 9.14}, "Mn": {"Vzz_1e21_V_per_m2": 9.38, "asymmetry": 0.66, "isotope": "55Mn", "quadrupole_coupling_size_MHz": 74.8, "highest_NQR_line_MHz": 20.9}, "Ir": {"Vzz_1e21_V_per_m2": 28.8, "asymmetry": 1.0, "isotope": "191Ir", "quadrupole_coupling_size_MHz": 568, "highest_NQR_line_MHz": 327}}}, "ground_state": {"method": "r²SCAN", "program": "dft", "energy_above_hull_meV_per_atom": 4, "magnetic_order": "antiferromagnetic"}, "notes_on_the_results": {"notes": ["By Löwdin's projections in the DFT code, Ir's d orbitals hold 8.14 electrons, and dxy + dx²−y² − (dxz + dyz)/2 − dz² is −0.08, with z along the axis of Vzz. These counts move charge from anions to cations, so they compare only between sites with like neighbours, and to about 0.03 electron. A positive imbalance makes Vzz more positive, but uneven p orbitals, which aren't counted, often outweigh it.", "The gradient at Ir is less sure than the known error says.", "At La and Mn, a coarser mesh of k-points may change the gradient by up to a quarter, or by 0.04 × 10²¹ V/m² where it is small.", "Where the asymmetry is near 1, Vzz's sign and axis say little.", "The remaining notes are on the crystal's structure and ground state.", "In its magnetic order, a distortion strains the crystal by up to 0.6% and shifts atoms by up to 0.02 Å, which is averaged out in the structure that is given."]}, "run_times": {"this_property": ["r²SCAN single point with electric field gradients (10 atoms, 1,800 k-points, spin-polarised): 3.2 min on 16 vCPUs (Intel Xeon).", "r²SCAN single point with electric field gradients on a coarser k-mesh as a check (10 atoms, 864 k-points, spin-polarised): 2.5 min on 16 vCPUs (Intel Xeon).", "r²SCAN single point (10 atoms, 384 k-points, spin-polarised): 60 s on 16 vCPUs (AMD EPYC).", "Together these used 1.8 vCPU-hours."]}}